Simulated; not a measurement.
{"material": "Os(0001) on Si₃N₄(0001) (β-silicon nitride structure)", "family": "metal films on covalent crystals", "design": {"metal": "Os(0001)", "substrate": "Si3N4(0001)"}, "interface": "Os(0001) on Si₃N₄(0001) (β-silicon nitride structure)", "metal_structure": "hcp", "model": "A clean film on a clean face, at 0 K. It is strained to a common cell with at least six of its atoms to a layer, and never to a smaller one or a multiple of that, even where the two lattices match, so it usually meets the face at many different sites. The work of adhesion is the work to part them, or twice the metal's surface energy if that is less. The contact angle follows from it by the Young–Dupré equation.", "method": "r²SCAN+rVV10 with PAW at 450 eV, in the DFT code. The learned potential PET-MAD searched for the face's reconstruction and the film's placing, and DFT relaxed the lowest that it found, with the ceramic's lower half held and the film's outer layers rigid. There is no dipole correction. Each material's crystal and surface energy, and an insulator's band edges, were calculated once beforehand, and aren't among this design's timed runs.", "check_against_measurements": {"summary": "This method failed its check. The work of adhesion was compared with published wetting, mostly read at second hand. Nearly all is of liquid drops, whose works were divided by 0.78, the median ratio of the liquids' measured tensions to the calculated surface energies. On 27 pairs, changes were 0.65 J/m² off, where 0.45 was allowed and predicting none gives 0.61, and the values were 0.7 J/m² too high on average, perhaps because the measured faces were oxidised. Changes of metal on one crystal were 0.44 off, against 0.70, and changes of crystal 0.92, against 0.36. The angle was not scored, and the height and the barrier are unchecked. Only six of the listed crystals were compared, and no film of Sb, Bi or a compound.", "properties": {}}, "known_limit": "The work to part is the strained film's, while the metal's surface energy is the unstrained one. The contact angle, the cap on the work of adhesion and any interface energy therefore mix the two, and may be biased where the strain changes the film's area by over 5%, as it does in this cell. The size of that bias wasn't calculated.", "work_of_adhesion_J_per_m2": 3.17, "work_to_part_J_per_m2": 3.17, "work_to_part_before_sides_relax_J_per_m2": 4.56, "work_to_part_by_PET_MAD_J_per_m2": 2.45, "given_back_as_sides_relax_J_per_m2": {"film": 0.36, "ceramic": 1.03}, "contact_angle_degrees": 98, "metal_surface_energy_J_per_m2": 3.64, "ceramic_surface_energy_mean_of_both_faces_J_per_m2": 3.14, "first_layer_above_highest_ceramic_atom_angstrom": 1.75, "first_layer_to_nearest_ceramic_atom": {"Os–Si": {"least_angstrom": 2.3, "mean_angstrom": 2.69, "film_atoms": 7, "film_atoms_near_the_least": 4, "near_means_within_angstrom": 0.35}, "Os–N": {"least_angstrom": 2.08, "mean_angstrom": 2.41, "film_atoms": 7, "film_atoms_near_the_least": 5, "near_means_within_angstrom": 0.35}}, "in_the_top_angstrom_of_a_cell_of_the_bare_face": "4 N and 3 Si", "area_angstrom2": 50.0, "film_principal_strains": [0.0514, 0.0514], "angle_as_laid_between_film_shortest_in_plane_bond_and_face_shortest_repeat_degrees": 19.1, "k_mesh": [4, 4, 1], "electron_barrier_with_HSE06_edges_eV": 3.79, "ceramic_HSE06_gap_on_its_mesh_eV": 5.77, "barrier_range_over_the_middle_atoms_eV": 0.62, "barrier_definition": "The bulk's HSE06 conduction edge, lined up on the electrostatic potential at the slab's middle atoms, less the slab's r²SCAN+rVV10 Fermi level. The range is the span of those atoms' line-ups. That span is between single sites of a thin, relaxed slab, and isn't the mean's error. In 173 test designs the innermost atoms alone moved the mean by at most about 0.25 eV.", "bulk_HSE06_and_r2SCAN_edges_seconds_on_16_CPUs": 40, "structure_relaxed_by_PET_MAD": {"cell_angstrom": [[7.595, 0.0, 0.0], [-3.798, 6.578, 0.0], [0.0, 0.0, 27.084]], "elements": ["Si", "Si", "Si", "N", "N", "N", "N", "Si", "Si", "Si", "N", "N", "N", "N", "Si", "Si", "Si", "N", "N", "N", "N", "Si", "Si", "Si", "N", "N", "N", "N", "Si", "Si", "Si", "N", "N", "N", "N", "Si", "Si", "Si", "N", "N", "N", "N", "Os", "Os", "Os", "Os", "Os", "Os", "Os", "Os", "Os", "Os", "Os", "Os", "Os", "Os", "Os", "Os", "Os", "Os", "Os", "Os", "Os", "Os", "Os", "Os", "Os", "Os", "Os", "Os"], "positions_angstrom": [[-2.221, 4.94, 6.086], [-0.219, 2.885, 6.134], [3.218, 6.413, 6.392], [1.299, 0.071, 6.286], [6.45, 1.471, 6.015], [3.501, 4.756, 5.941], [-0.791, 4.268, 5.5], [5.332, 1.457, 7.413], [3.554, 3.791, 7.425], [2.172, 1.129, 7.339], [1.731, 6.329, 7.454], [-2.39, 4.229, 7.655], [1.021, 2.484, 7.339], [3.681, 2.038, 7.194], [-1.591, 5.059, 8.875], [0.212, 2.671, 8.875], [1.379, 5.426, 8.875], [2.391, 0.204, 8.875], [6.223, 1.969, 8.875], [2.779, 4.405, 8.875], [0.0, 4.385, 8.875], [5.385, 1.508, 10.314], [3.607, 3.943, 10.322], [2.454, 1.18, 10.32], [1.371, 6.363, 10.336], [-2.387, 4.599, 10.346], [1.009, 2.148, 10.346], [3.813, 2.227, 10.302], [-1.479, 5.049, 11.702], [0.207, 2.59, 11.847], [1.366, 5.448, 11.834], [2.537, 0.19, 11.695], [6.185, 2.016, 11.759], [2.779, 4.459, 11.753], [0.049, 4.307, 11.944], [5.372, 1.559, 13.211], [3.611, 4.262, 13.252], [1.768, 0.359, 13.225], [1.227, 6.495, 13.17], [-2.491, 5.175, 13.105], [0.81, 1.776, 13.305], [3.958, 2.565, 13.48], [5.606, 5.507, 15.207], [7.353, 1.054, 15.185], [7.808, 3.792, 15.332], [12.261, -0.133, 15.226], [10.006, 2.021, 14.985], [10.489, 4.725, 15.387], [5.146, 2.783, 15.282], [6.206, 4.072, 17.346], [4.064, 6.016, 17.304], [8.39, 2.184, 17.309], [8.842, 5.012, 17.382], [10.536, 0.345, 17.229], [11.047, 3.092, 17.342], [5.672, 1.213, 17.289], [5.646, 5.641, 19.428], [7.274, 0.943, 19.428], [7.816, 3.762, 19.428], [12.157, 0.003, 19.428], [9.987, 1.883, 19.428], [10.529, 4.702, 19.428], [5.104, 2.822, 19.428], [6.189, 4.075, 21.584], [4.019, 5.954, 21.584], [8.359, 2.196, 21.584], [8.902, 5.015, 21.584], [10.529, 0.317, 21.584], [11.072, 3.136, 21.584], [5.646, 1.256, 21.584]]}, "structure_relaxed_by_DFT": {"cell_angstrom": [[7.595, 0.0, 0.0], [-3.798, 6.578, 0.0], [0.0, 0.0, 27.084]], "elements": ["Si", "Si", "Si", "N", "N", "N", "N", "Si", "Si", "Si", "N", "N", "N", "N", "Si", "Si", "Si", "N", "N", "N", "N", "Si", "Si", "Si", "N", "N", "N", "N", "Si", "Si", "Si", "N", "N", "N", "N", "Si", "Si", "Si", "N", "N", "N", "N", "Os", "Os", "Os", "Os", "Os", "Os", "Os", "Os", "Os", "Os", "Os", "Os", "Os", "Os", "Os", "Os", "Os", "Os", "Os", "Os", "Os", "Os", "Os", "Os", "Os", "Os", "Os", "Os"], "positions_angstrom": [[-2.221, 4.94, 6.086], [-0.219, 2.885, 6.134], [3.218, 6.413, 6.392], [1.299, 0.071, 6.286], [6.45, 1.471, 6.015], [3.501, 4.756, 5.941], [-0.791, 4.268, 5.5], [5.332, 1.457, 7.413], [3.554, 3.791, 7.425], [2.172, 1.129, 7.339], [1.731, 6.329, 7.454], [-2.39, 4.229, 7.655], [1.021, 2.484, 7.339], [3.681, 2.038, 7.194], [-1.591, 5.059, 8.875], [0.212, 2.671, 8.875], [1.379, 5.426, 8.875], [2.391, 0.204, 8.875], [6.223, 1.969, 8.875], [2.779, 4.405, 8.875], [0.0, 4.385, 8.875], [5.382, 1.508, 10.317], [3.606, 3.944, 10.32], [2.457, 1.18, 10.322], [1.361, 6.365, 10.328], [-2.386, 4.598, 10.346], [1.014, 2.15, 10.342], [3.813, 2.229, 10.297], [-1.479, 5.049, 11.707], [0.205, 2.587, 11.84], [1.352, 5.449, 11.827], [2.534, 0.189, 11.693], [6.191, 2.005, 11.758], [2.774, 4.47, 11.741], [0.047, 4.3, 11.947], [5.388, 1.54, 13.22], [3.604, 4.265, 13.242], [1.78, 0.365, 13.238], [1.186, 6.495, 13.147], [-2.486, 5.175, 13.104], [0.816, 1.786, 13.292], [3.984, 2.567, 13.46], [5.577, 5.52, 15.207], [7.33, 1.064, 15.124], [7.817, 3.789, 15.292], [12.272, -0.13, 15.201], [10.014, 2.051, 14.987], [10.479, 4.727, 15.377], [5.069, 2.831, 15.284], [6.178, 4.084, 17.302], [4.028, 6.035, 17.275], [8.352, 2.182, 17.27], [8.836, 5.024, 17.332], [10.525, 0.368, 17.212], [11.055, 3.093, 17.315], [5.64, 1.225, 17.261], [5.627, 5.652, 19.349], [7.254, 0.953, 19.349], [7.797, 3.772, 19.349], [12.137, 0.014, 19.349], [9.967, 1.893, 19.349], [10.509, 4.712, 19.349], [5.084, 2.833, 19.349], [6.169, 4.085, 21.505], [3.999, 5.965, 21.505], [8.339, 2.206, 21.505], [8.882, 5.025, 21.505], [10.509, 0.327, 21.505], [11.052, 3.146, 21.505], [5.627, 1.267, 21.505]]}, "notes_on_the_results": {"warnings": ["Relaxed from where they part, the two sides would give 3.27 J/m². The work to part is less, since a side lies lower when it's relaxed as it was first made."]}, "run_times": ["search of a film's placings with PET-MAD (70 atoms): 74 s on 16 vCPUs (Intel Xeon).", "r²SCAN+rVV10 relaxation of a slab, 5 runs (28 to 70 atoms): 93 to 390 s each on 16 vCPUs (AMD EPYC, Intel Xeon).", "r²SCAN+rVV10 levels of a slab (70 atoms): 66 s on 16 vCPUs (Intel Xeon)."]}